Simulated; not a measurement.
{"material": "YPt₂ on ZnTe(110)", "family": "metallic compounds on III–V and II–VI semiconductors", "design": {"semiconductor": "ZnTe", "face": "(110)", "contact": "YPt2"}, "name": "YPt₂ on ZnTe(110)", "semiconductor": "ZnTe", "semiconductor_face": "(110)", "contact": "YPt2", "contact_structure": "relaxed from COD 2310882", "contact_space_group": "Fd-3m", "spin": "none, so any magnetic order is left out", "terminating_element": null, "segregated_element": null, "method": "Periodic cells of alternating semiconductor and contact, each with two interfaces and its own orientation of the contact, which takes the strain. The learned potential PET-MAD chose each cell's endings and arrangement. Our DFT code then relaxed all but the semiconductor's middle in r²SCAN (PAW, 480 eV). A barrier joins r²SCAN's Fermi level to the bulk's HSE06 band edges through the electrostatic potential in that middle, with spin–orbit coupling in the valence edge. It and the interface energy are means of the cell's two interfaces. The interface energy is against the bulk semiconductor and the strained contact, whose strain energy is the learned potential's, at the chemical potentials given, which are in the middle of any range that is left free, and against the pure element for any added atoms. That with no reservoir has each cell at the potentials that favour it least, of those that the two crystals allow. A relaxation has settled once its forces are under 0.12 eV/Å and the next step promises under 0.03 eV, or once they are under 0.35 eV/Å and two steps have gained under 0.03 eV.", "check_against_measurements": {"summary": "This method failed its comparison with measurements on such contacts. Against 47 published barriers of cleanly laid contacts on III–V crystals, nearly all pure metals and two on an antimony-covered face, it was 0.30 eV off (root mean square), and 0.19 eV too low on average. The difference between two contacts on one crystal was 0.22 eV off, which is worse than the 0.17 eV of predicting none, though the difference between two semiconductors under one metal did beat that. These compounds, the ordered alloys and interface energies are unchecked. So these values are this method's, and aren't known to be a real contact's.", "properties": {}}, "notes": ["with one cell, the barrier is that of the arrangement found, and another search could give a different one", "every interface is clean and at 0 K; the search lets the outer 3 to 4 Å of each crystal mix, which for a reactive metal can take up most or all of the contact, as that may be only 11 Å thick", "the search is short and can miss the lowest arrangement, and the barriers have no image lowering or band bending", "the k-mesh is shifted to leave out the zone's centre, so states at a band's very edge aren't sampled; a negative barrier means that the Fermi level lies in the band, and its size is rough", "VASP supplied the band edges' small steps from the k-mesh to the true extrema, and the spin–orbit shift", "the comparison with measurements above has no II–VI crystal; in a separate one, electron barriers on ZnS, ZnTe and CdTe were nearly 0.4 eV too low"], "caution": "Some of these results are doubtful; see the notes after them.", "electron_barrier_eV": 1.09, "hole_barrier_eV": 0.87, "hse06_band_gap_eV": 1.96, "interface_energy_J_per_m2": 0.32, "interface_energy_with_no_reservoir_J_per_m2": 1.29, "values_are": "means over the cells", "cells_without_a_result": 0, "barrier_standard_error_eV": 0.2, "barrier_standard_error_is": "from the difference between a cell's two interfaces", "chemical_potentials_against_the_elements_eV": {"Zn": -0.57, "Te": -0.57, "Y": -1.78, "Pt": -0.89}, "cells": [{"contact_face": "(110)", "contact_strains_percent": [-2.1, -2.1], "area_angstrom2": 79.3, "formula": "Pt35Te40Y21Zn34", "electron_barrier_eV": 1.09, "hole_barrier_eV": 0.87, "interface_energy_J_per_m2": 0.32, "rough_electron_barriers_at_the_semiconductors_upper_and_lower_faces_from_the_field_in_its_middle_eV": [0.89, 1.29], "k_mesh": [4, 4, 1], "largest_force_eV_per_angstrom": 0.084, "relaxation_settled": true, "thickest_mixed_layer_angstrom": 1.2, "contact_atoms": 56, "contact_atoms_over_3.6_angstrom_from_the_semiconductors": 36, "structure_from_the_learned_potential": {"lattice_angstrom": [[4.324, 6.115, 0.0], [-8.647, 6.115, 0.0], [-4.384, -0.035, 41.36]], "species": ["Y", "Pt", "Pt", "Y", "Y", "Pt", "Pt", "Y", "Pt", "Pt", "Pt", "Pt", "Pt", "Pt", "Y", "Y", "Pt", "Pt", "Y", "Te", "Zn", "Te", "Y", "Te", "Te", "Te", "Te", "Te", "Zn", "Zn", "Zn", "Zn", "Zn", "Te", "Te", "Zn", "Te", "Te", "Te", "Te", "Zn", "Zn", "Zn", "Te", "Te", "Te", "Zn", "Zn", "Zn", "Te", "Te", "Te", "Zn", "Zn", "Zn", "Te", "Te", "Te", "Zn", "Zn", "Zn", "Te", "Te", "Te", "Zn", "Zn", "Zn", "Te", "Te", "Te", "Zn", "Zn", "Zn", "Zn", "Te", "Zn", "Zn", "Te", "Te", "Te", "Te", "Zn", "Zn", "Zn", "Te", "Zn", "Zn", "Zn", "Te", "Te", "Te", "Te", "Y", "Te", "Te", "Y", "Pt", "Y", "Y", "Y", "Pt", "Pt", "Pt", "Pt", "Pt", "Pt", "Y", "Pt", "Pt", "Y", "Pt", "Pt", "Y", "Y", "Pt", "Pt", "Pt", "Pt", "Y", "Y", "Y", "Y", "Pt", "Pt", "Pt", "Pt", "Pt", "Pt", "Pt", "Pt"], "cartesian_positions_angstrom": [[0.384, 6.895, -17.054], [-0.105, 3.751, -17.107], [-2.181, 5.352, -16.92], [-0.623, 0.741, -17.009], [-3.788, 9.846, -16.981], [-4.393, 6.938, -16.854], [-6.599, 8.361, -16.986], [-4.704, 4.131, -16.261], [-2.02, 7.821, -15.739], [-6.826, 6.069, -15.574], [-2.185, 2.861, -15.63], [1.517, 3.948, -14.968], [1.825, 6.524, -14.634], [-4.693, 11.064, -14.412], [-1.142, 5.464, -14.219], [-4.685, 7.984, -14.135], [-2.328, 9.911, -14.0], [-0.002, 8.302, -13.929], [0.086, 1.819, -13.862], [-4.123, 4.968, -13.388], [-3.279, 11.376, -12.227], [-2.108, 7.886, -12.168], [2.139, 4.772, -12.162], [-2.321, 1.722, -11.942], [-6.474, 7.705, -11.644], [-0.032, 4.67, -9.855], [-4.334, 4.743, -9.806], [-4.329, 10.66, -9.764], [-1.988, 9.173, -9.742], [-2.27, 3.177, -9.685], [2.035, 3.077, -9.427], [-4.279, 6.048, -7.584], [0.01, 6.122, -7.595], [-2.163, 1.55, -7.593], [-2.161, 7.645, -7.592], [4.288, 6.125, -7.567], [-6.474, 7.567, -7.459], [-4.324, 4.586, -5.405], [-4.324, 10.701, -5.405], [0.0, 4.586, -5.405], [-2.162, 9.172, -5.405], [-6.486, 9.172, -5.405], [-2.162, 3.057, -5.405], [-2.162, 7.643, -3.243], [-6.486, 7.643, -3.243], [-2.162, 1.529, -3.243], [-4.324, 6.115, -3.243], [-8.647, 6.115, -3.243], [0.0, 6.115, -3.243], [-4.324, 4.586, -1.081], [-4.324, 10.701, -1.081], [0.0, 4.586, -1.081], [-2.162, 9.172, -1.081], [-6.486, 9.172, -1.081], [-2.162, 3.057, -1.081], [-2.162, 7.643, 1.081], [-6.486, 7.643, 1.081], [-2.162, 1.529, 1.081], [-4.324, 6.115, 1.081], [-8.647, 6.115, 1.081], [0.0, 6.115, 1.081], [-4.324, 4.586, 3.243], [-4.324, 10.701, 3.243], [0.0, 4.586, 3.243], [-2.162, 9.172, 3.243], [-6.486, 9.172, 3.243], [-2.162, 3.057, 3.243], [-2.162, 7.643, 5.405], [-6.486, 7.643, 5.405], [-2.162, 1.529, 5.405], [-4.324, 6.115, 5.405], [-8.647, 6.115, 5.405], [0.0, 6.115, 5.405], [-2.167, 3.11, 7.476], [-4.324, 10.665, 7.574], [-6.494, 9.151, 7.564], [-2.141, 9.165, 7.57], [0.0, 4.595, 7.592], [-4.32, 4.618, 7.596], [2.161, 7.591, 9.54], [-6.517, 7.562, 9.708], [-4.271, 6.169, 9.74], [-0.013, 6.125, 9.75], [-4.371, 12.139, 9.755], [-2.129, 7.715, 9.825], [-2.136, 3.099, 11.499], [-6.398, 9.049, 11.825], [-2.205, 9.43, 11.853], [0.072, 4.584, 11.95], [-4.226, 4.72, 11.978], [-4.441, 10.799, 12.027], [-2.157, 1.527, 13.686], [-2.027, 4.671, 14.247], [-6.522, 7.674, 14.219], [-2.218, 8.942, 14.538], [2.201, 4.585, 14.889], [-4.515, 8.486, 15.914], [0.289, 7.924, 16.018], [-5.341, 5.352, 16.125], [-0.409, 1.936, 16.188], [-2.504, 6.568, 16.326], [-0.212, 4.886, 16.419], [-2.691, 4.074, 17.068], [1.974, 6.054, 17.418], [-2.288, 8.97, 17.515], [-6.444, 7.877, 17.618], [-4.789, 10.213, 18.251], [-6.547, 5.356, 18.737], [-2.326, 2.199, 18.961], [-4.0, 6.874, 18.901], [-0.104, 0.787, 18.776], [-4.504, 3.7, 18.999], [0.492, 3.724, 18.992], [-0.687, 6.841, 19.002], [2.133, 5.963, 20.237], [-2.473, 9.193, 20.223], [-2.248, 4.599, 20.149], [-6.71, 7.487, 20.308], [-0.697, 2.19, 21.663], [-5.05, 5.265, 21.601], [-4.076, 11.212, 21.656], [0.395, 8.345, 21.661], [-0.105, 5.364, 21.634], [-4.549, 8.241, 21.64], [-2.294, 6.858, 21.616], [1.931, 3.676, 21.666], [-2.25, 4.542, 23.029], [-6.737, 7.467, 22.942], [-2.404, 9.191, 22.961], [2.126, 6.002, 23.023]]}, "structure_relaxed_in_r2scan": {"lattice_angstrom": [[4.324, 6.115, 0.0], [-8.647, 6.115, 0.0], [-4.379, -0.037, 41.38]], "species": ["Y", "Pt", "Pt", "Y", "Y", "Pt", "Pt", "Y", "Pt", "Pt", "Pt", "Pt", "Pt", "Pt", "Y", "Y", "Pt", "Pt", "Y", "Te", "Zn", "Te", "Y", "Te", "Te", "Te", "Te", "Te", "Zn", "Zn", "Zn", "Zn", "Zn", "Te", "Te", "Zn", "Te", "Te", "Te", "Te", "Zn", "Zn", "Zn", "Te", "Te", "Te", "Zn", "Zn", "Zn", "Te", "Te", "Te", "Zn", "Zn", "Zn", "Te", "Te", "Te", "Zn", "Zn", "Zn", "Te", "Te", "Te", "Zn", "Zn", "Zn", "Te", "Te", "Te", "Zn", "Zn", "Zn", "Zn", "Te", "Zn", "Zn", "Te", "Te", "Te", "Te", "Zn", "Zn", "Zn", "Te", "Zn", "Zn", "Zn", "Te", "Te", "Te", "Te", "Y", "Te", "Te", "Y", "Pt", "Y", "Y", "Y", "Pt", "Pt", "Pt", "Pt", "Pt", "Pt", "Y", "Pt", "Pt", "Y", "Pt", "Pt", "Y", "Y", "Pt", "Pt", "Pt", "Pt", "Y", "Y", "Y", "Y", "Pt", "Pt", "Pt", "Pt", "Pt", "Pt", "Pt", "Pt"], "cartesian_positions_angstrom": [[0.394, 6.898, -17.088], [-0.089, 3.783, -17.112], [-2.195, 5.357, -16.961], [-0.616, 0.753, -17.002], [-3.79, 9.856, -17.017], [-4.391, 6.946, -16.883], [-6.585, 8.408, -16.945], [-4.693, 4.138, -16.256], [-2.022, 7.8, -15.752], [-6.846, 6.078, -15.594], [-2.161, 2.859, -15.66], [1.461, 3.931, -14.883], [1.833, 6.534, -14.682], [-4.7, 11.057, -14.424], [-1.148, 5.424, -14.259], [-4.689, 7.988, -14.158], [-2.353, 9.895, -14.073], [-0.013, 8.27, -13.976], [0.085, 1.8, -13.834], [-4.105, 4.981, -13.386], [-3.278, 11.349, -12.244], [-2.127, 7.921, -12.187], [2.153, 4.779, -12.187], [-2.337, 1.726, -11.935], [-6.449, 7.669, -11.623], [-0.028, 4.655, -9.838], [-4.319, 4.752, -9.784], [-4.323, 10.653, -9.741], [-1.974, 9.173, -9.773], [-2.275, 3.166, -9.679], [2.039, 3.072, -9.428], [-4.268, 6.055, -7.582], [0.005, 6.122, -7.605], [-2.163, 1.546, -7.578], [-2.152, 7.654, -7.589], [4.289, 6.127, -7.58], [-6.473, 7.568, -7.451], [-4.324, 4.586, -5.405], [-4.324, 10.701, -5.405], [0.0, 4.586, -5.405], [-2.162, 9.172, -5.405], [-6.486, 9.172, -5.405], [-2.162, 3.057, -5.405], [-2.162, 7.643, -3.243], [-6.486, 7.643, -3.243], [-2.162, 1.529, -3.243], [-4.324, 6.115, -3.243], [-8.647, 6.115, -3.243], [0.0, 6.115, -3.243], [-4.324, 4.586, -1.081], [-4.324, 10.701, -1.081], [0.0, 4.586, -1.081], [-2.162, 9.172, -1.081], [-6.486, 9.172, -1.081], [-2.162, 3.057, -1.081], [-2.162, 7.643, 1.081], [-6.486, 7.643, 1.081], [-2.162, 1.529, 1.081], [-4.324, 6.115, 1.081], [-8.647, 6.115, 1.081], [0.0, 6.115, 1.081], [-4.324, 4.586, 3.243], [-4.324, 10.701, 3.243], [0.0, 4.586, 3.243], [-2.162, 9.172, 3.243], [-6.486, 9.172, 3.243], [-2.162, 3.057, 3.243], [-2.162, 7.643, 5.405], [-6.486, 7.643, 5.405], [-2.162, 1.529, 5.405], [-4.324, 6.115, 5.405], [-8.647, 6.115, 5.405], [0.0, 6.115, 5.405], [-2.17, 3.113, 7.482], [-4.328, 10.666, 7.563], [-6.498, 9.149, 7.58], [-2.143, 9.169, 7.578], [-0.002, 4.598, 7.582], [-4.32, 4.624, 7.586], [2.155, 7.593, 9.536], [-6.522, 7.556, 9.712], [-4.268, 6.167, 9.751], [-0.024, 6.126, 9.759], [-4.382, 12.129, 9.764], [-2.134, 7.724, 9.815], [-2.16, 3.085, 11.513], [-6.417, 9.041, 11.844], [-2.207, 9.447, 11.85], [0.048, 4.57, 11.92], [-4.23, 4.716, 11.958], [-4.454, 10.788, 12.015], [-2.19, 1.51, 13.679], [-2.02, 4.667, 14.294], [-6.562, 7.668, 14.238], [-2.223, 8.941, 14.542], [2.158, 4.572, 14.948], [-4.524, 8.497, 15.93], [0.275, 7.958, 16.044], [-5.341, 5.36, 16.133], [-0.444, 1.91, 16.226], [-2.544, 6.579, 16.335], [-0.204, 4.908, 16.44], [-2.679, 4.048, 17.034], [1.975, 6.051, 17.443], [-2.289, 9.003, 17.477], [-6.48, 7.875, 17.586], [-4.77, 10.228, 18.244], [-6.539, 5.366, 18.732], [-2.298, 2.222, 18.957], [-4.0, 6.876, 18.918], [-0.096, 0.778, 18.802], [-4.492, 3.689, 18.958], [0.5, 3.726, 19.011], [-0.69, 6.845, 19.002], [2.117, 5.989, 20.251], [-2.466, 9.21, 20.202], [-2.258, 4.626, 20.132], [-6.706, 7.498, 20.307], [-0.695, 2.202, 21.681], [-5.03, 5.258, 21.613], [-4.09, 11.208, 21.657], [0.396, 8.344, 21.662], [-0.097, 5.352, 21.634], [-4.538, 8.227, 21.618], [-2.261, 6.878, 21.617], [1.95, 3.685, 21.662], [-2.253, 4.53, 22.991], [-6.717, 7.483, 22.95], [-2.402, 9.203, 22.951], [2.118, 6.038, 23.04]]}}], "notes_on_the_results": {"notes": ["in cell 1 the two interfaces together are rich in the semiconductor's anions, as the search could choose among a face's endings and add atoms; a real contact with fewer to draw on could have another barrier", "the search could add or remove atoms at the chemical potentials given, as if from a reservoir, and the interface energy includes what that gained; had the two crystals been their only source, with pure elements left over, the same cells would give 1.29 J/m², or less if those elements reacted in turn", "the calculated gap is 0.2 to 0.4 eV narrower than the measured one"]}, "run_times": ["structure search with the learned potential PET-MAD (130 atoms): 621 s on 16 vCPUs (AMD EPYC).", "r²SCAN relaxation in our DFT code (130 atoms): 170 s on 16 vCPUs (Intel Xeon).", "r²SCAN single point in our DFT code (130 atoms): 405 s on 60 vCPUs (AMD EPYC)."]}